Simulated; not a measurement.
{"formula": "MgCdGe2As4", "space_group": "I-4", "property": "point defect", "of": {"defect": "Er on Cd's site"}, "method": {"name": "r²SCAN+rVV10 supercell at one k-point, searched from several starting structures in PBEsol, corrected for its size, and set against HSE06's band edges, with the 4f electrons of Er held in the core, as many as Er³⁺ has", "program": "VASP 6.6.1, with our DFT code for the band edges and the permittivity, and pydefect 0.10.1 for the correction", "known_error": "This sort of defect wasn't checked systematically, but donors' levels deeper than 0.1 eV were 0.4 eV from measured ones on average, and anion vacancies' 0.6 eV; any level at which the 4f shell of Er gains or loses an electron is missing, and so is any charge that needs one; formation energies were 0.5 eV off for Schottky and Frenkel pairs, nearly all in halides, and a like calculation of neutral oxygen vacancies was 0.8 eV off."}, "notes": ["Charges from +1 to −3 were calculated, in a supercell of 48 atoms whose images lie 10.9 Å apart. There, at one mean-value k-point, away from Γ, VASP relaxed 22 defect structures with PBEsol, and then, with r²SCAN+rVV10, the best at each charge that the defect held. A relaxation stops, often at its first step in the second functional, once it is predicted to gain under 4 meV more in the first or 8 meV in the second, and that gain is counted. One that runs out of steps may have up to 50 meV left. The size correction (after Kumagai and Oba) uses a static permittivity of 13.7 to 13.9 by axis.", "Only the nearest neighbours are listed, so longer bonds may be left out."], "caution": "Some of these results are doubtful; see the notes after them.", "structure": {"cell": {"a": 5.949, "c": 11.142}, "sites": [["Mg", "2a", 0, 0, 0], ["Cd", "2c", 0, 0.5, 0.25], ["Ge", "2b", 0, 0, 0.5], ["Ge", "2d", 0, 0.5, 0.75], ["As", "8g", 0.2232, 0.2532, 0.6232]], "relaxed_in": "r²SCAN+rVV10", "starting_structure": "a calculated one from the Open Quantum Materials Database"}, "values": {"host_band_gap_eV": 1.11, "stable_charges": [1, 0], "transition_levels": [{"charges": "+1/0", "above_valence_band_eV": 1.1, "below_conduction_band_eV": 0.01, "kind": "shallow donor"}], "formation_energy_with_fermi_level_at_valence_band_top_eV": {"+1": 1.37, "0": 2.48, "-1": 3.93}, "formation_energy_with_fermi_level_in_mid_gap_eV": 1.93, "growth_for_these_energies": {"favours_the_defect": "most", "chemical_potentials_from_elements_at_0_K_eV": {"Er": -3.57, "Cd": -0.35}, "in_equilibrium_with": ["the phases into which the crystal would decompose, in its place", "solid GeAs from the Materials Project", "solid CdGeAs₂ from the Materials Project", "solid ErAs from the Materials Project"]}}, "ground_state": {"method": "r²SCAN+rVV10", "program": "our DFT code", "energy_above_hull_meV_per_atom": 6, "magnetic_order": "none"}, "notes_on_the_results": {"notes": ["Aligned by the mean electrostatic potential, HSE06's valence-band top lies 0.16 eV below r²SCAN+rVV10's, and its conduction-band bottom 0.18 eV above r²SCAN+rVV10's, whose gap is 0.78 eV with the supercell's settings. Unless it is said below, a deep level stays put while those edges move, so its depth changes by that edge's shift.", "The level (+1/0) is shallow: no deeper state of its electron was found by a search that began in PBEsol, and a hydrogen-like model with a calculated band mass of 0.091 free-electron masses binds it by under 0.01 eV. No negative state was found to be stable in the gap (though the crossing (+1/−1) lies only 0.17 eV inside the conduction band).", "At a charge of +1, it has 4 As at 2.75 Å, where Cd had 4 As at 2.64 Å.", "At a charge of −1 it or the atoms near it can rearrange, but the best such structure that was found misses being stable by 0.34 eV where it comes nearest: it has 6 As at 2.68 to 3.10 Å, where Cd had 4 As at 2.64 Å, and lies 1.3 Å off the site, and 2 As atoms have moved 0.6 to 0.8 Å towards the defect's site.", "These energies put the crystal 6 meV per atom above its competing phases of other formulas, which is within the functional's error, so it is taken as level with them, which narrows the chemical potentials' range or fixes them.", "At a charge of −3 at least one starting structure didn't settle, or rearranged the whole cell, and is left out. The 4f electrons of Er are held in the core, so any band edge, level or trapping that they would bring is left out.", "With the Fermi level at the valence-band top, the formation energy is 5.59 eV at a charge of −2 and 7.33 eV at −3. By these runs those charges are never stable, and in a larger cell the defect may not keep them.", "The remaining notes are on the crystal's structure and ground state.", "At its size, the gap in r²SCAN+rVV10 is typically 20 to 40% too narrow, by our tests, and can be under half the real one."]}, "run_times": {"this_property": ["Our DFT code, r²SCAN single point, 2 runs (8 atoms): 10 s (4×4×4 k-mesh) and 13 s (200 k-points) on 4 vCPUs.", "Our DFT code, r²SCAN single point with band energies, 3 runs (8 atoms): from 9 s (128 k-points, bands at 3 k-points) to 23 s (128 k-points, bands at 97 k-points) on 4 vCPUs, summing to 45 s.", "Our DFT code, HSE06 single point with band energies (8 atoms, 75 k-points, bands at 2 k-points): 60 s on 16 vCPUs (AMD EPYC).", "Our DFT code, r²SCAN DFPT Γ-point phonons, permittivity and Born charges with their ground state (8 atoms, 200 k-points, further k-points of its own for the field's response): 2.7 min on 16 vCPUs (AMD EPYC).", "pydefect, finite-size charge corrections, 26 runs: 2 to 3 s each on 4 vCPUs, summing to 70 s.", "Its runs, timed or not, include those on the perfect crystal, and any on an element, but not those behind its hull of competing phases."]}}